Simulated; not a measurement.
{"formula": "HfFeGe", "space_group": "P4/nmm", "property": "relaxed structure and formation energy", "method": {"name": "r²SCAN", "program": "dft", "known_error": "On magnetic metals in our tests, it missed measured formation enthalpies by 0.08 eV per atom and volumes by 2% on average. Its competing phases and elements may have used any of our builds. Put on one zero, their energies agreed within 0.13 meV per atom in nine of ten, but about one magnetic run in fifty ended in another state."}, "notes": ["A learned potential took the relaxation's first steps, and DFT finished it. No distortion of lower symmetry was looked for, except any that an order of spins or orbitals brings, so the crystal may be unstable against one.", "The values with spin–orbit coupling rest on a further run, with no atom moved and the spins started along c. All the others leave it out.", "The hull is built from a list of measured and predicted phases of these elements, in the same method. Most of those were relaxed by a learned potential and then loosely by DFT, which in a few left the potential's cell as it was.", "In our tests the cohesive energies of 22 transition metals missed by 0.4 eV per atom on average, and a compound carries its elements' errors in proportion.", "The states at the Fermi level are averaged over about 0.1 eV.", "The formation energy is relative to hcp Hf, ferromagnetic bcc Fe and diamond Ge.", "r²SCAN puts the magnetic metals Cr, Fe and Co too low in energy beside many of their compounds, so one that has been made can seem unstable, most of all where that element is among its competing phases. In our tests, the formation energies of CoSb, Co₂P, Zr₂Co, HfCo₂, FeGe, FeSi and Cr₃Si lay about 0.1 to 0.2 eV per atom above measured ones, but those of Pt's alloys with Cr or Fe (CrPt₃, FePt, FePt₃ and Fe₃Pt) lay about as far below.", "r²SCAN can give a metal moments that are too large, or that the real one lacks, and can choose the wrong order."], "structure": {"origin_choice": 2, "cell": {"a": 3.715, "c": 6.929}, "sites": [["Hf", "2c", 0.25, 0.25, 0.3531], ["Fe", "2a", 0.75, 0.25, 0], ["Ge", "2c", 0.25, 0.25, 0.7544]], "relaxed_in": "r²SCAN", "before_relaxation": {"source": "a calculated one from the Alexandria database", "space_group": "P4/nmm", "origin_choice": 2, "cell": {"a": 3.896, "c": 6.252}, "sites": [["Hf", "2c", 0.25, 0.25, 0.3031], ["Fe", "2a", 0.75, 0.25, 0], ["Ge", "2c", 0.25, 0.25, 0.7679]]}}, "values": {"formation_energy_eV_per_atom": -0.545, "energy_above_hull_meV_per_atom": 12, "cohesive_energy_eV_per_atom": 5.51, "band_gap_eV": 0.0, "states_at_fermi_level_per_eV_per_atom": 0.53, "unenhanced_sommerfeld_coefficient_mJ_per_K2_per_mol_of_atoms": 1.24, "density_g_per_cm3": 10.66, "volume_Å3_per_atom": 15.94, "magnetic_order": "ferromagnetic", "kind_of_order_is_decided_in_this_method": true, "net_moment_μB_per_formula_unit": 2.55, "formation_energy_with_spin_orbit_eV_per_atom": -0.546, "band_gap_with_spin_orbit_eV": 0.0, "states_at_fermi_level_with_spin_orbit_per_eV_per_atom": 0.48, "dimensions_of_bonding": 3, "is_polar": false, "nearest_neighbours_Å": {"Fe–Ge": 2.52, "Hf–Ge": 2.73}, "neighbours": {"Hf": "5 Ge (4 at 2.73 and 1 at 2.78 Å), 4 Fe at 3.07 Å and 8 Hf (4 at 3.32 and 4 at 3.72 Å)", "Fe": "4 Ge at 2.52 Å, 4 Fe at 2.63 Å and 4 Hf at 3.07 Å [cuboctahedron]", "Ge": "4 Fe at 2.52 Å and 5 Hf (4 at 2.73 and 1 at 2.78 Å)"}, "shortest_distances_of_other_pairs_Å": {"Ge–Ge": 3.72}, "lowest_mixture_of_other_formulas": [{"formula": "Hf5Ge4", "space_group": "Pnma", "share_of_atoms": 0.536, "formation_energy_eV_per_atom": -0.763, "structure_is_from": "the Materials Project"}, {"formula": "Fe9Ge", "space_group": "C2/m", "share_of_atoms": 0.331, "formation_energy_eV_per_atom": -0.05, "structure_is_by_analogy": true}, {"formula": "Hf4Fe4Ge7", "space_group": "I4/mmm", "share_of_atoms": 0.133, "formation_energy_eV_per_atom": -0.435, "structure_is_from": "the Materials Project"}], "energy_above_that_mixture_meV_per_atom": -61}, "notes_on_the_results": {"notes": ["The crystal lies 12 meV per atom above another structure of this formula, one from our own calculations in space group Pnma. That structure has a formation energy of −0.557 eV per atom and 15.7 Å³ per atom, and is listed with 12 atoms in its primitive cell. On its own mesh of k-points, that structure's gap is zero in r²SCAN.", "Another structure of this formula, one from the Materials Project in space group P-62m, lies 9 meV per atom above the crystal."]}, "run_times": {"relaxation_and_ground_state": ["The learned potential PET-OMat, first guess at the structure, which DFT may not use (6 atoms): 12 s on 4 vCPUs (AMD EPYC).", "r²SCAN single point, 13 runs: from 12 s (6 atoms, 96 k-points, spin-polarised) to 39 s (12 atoms, 256 k-points, spin-polarised, light settings) on 4 vCPUs (Intel Xeon), summing to 4.7 min.", "r²SCAN single point, 8 runs (spin-polarised): from 15 s (12 atoms, 484 k-points) to 45 s (24 atoms, 128 k-points, light settings) on 16 vCPUs (Intel Xeon), summing to 3.5 min.", "r²SCAN relaxation, 5 runs (spin-polarised): from 11 s (12 atoms, 196 k-points, 4 steps) to 1.7 min (24 atoms, 108 k-points, 6 steps) on 16 vCPUs (Intel Xeon), summing to 3.2 min.", "r²SCAN single point with band energies (6 atoms, 968 k-points, bands at 234 k-points, spin-polarised): 11 s on 16 vCPUs (Intel Xeon).", "r²SCAN single point with density of states (6 atoms, 216 k-points, 1,728-point k-mesh for the density of states, spin-polarised): 35 s on 4 vCPUs (Intel Xeon).", "r²SCAN+SOC single point with density of states (6 atoms, 216 k-points, 1,728-point k-mesh for the density of states): 27 s on 16 vCPUs (Intel Xeon).", "Together these used 2.3 vCPU-hours."]}}